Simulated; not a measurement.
{"formula": "CoSc7Br12", "space_group": "R-3", "property": "vacancy", "of": {"defect": "Sc vacancy", "site": ["Sc", "3b", 0, 0, 0.5], "charge": 0}, "method": {"name": "r²SCAN+rVV10 supercell, relaxed in a fixed cell", "program": "dft", "known_error": "In 25 pure metals the vacancy's energy was 0.3 eV from the measured one on average and up to 1.1 eV off, and five vacancies other than O's in compounds with a gap were 0.2 to 1.1 eV too low; no alloy or metallic compound was checked, and of magnetic compounds only two oxides, whose O vacancies were 0.3 and 0.9 eV too high."}, "notes": ["It is in a supercell of 60 atoms that repeats every 10.2 Å.", "In the compound the chemical potential of Sc is at most its element's, and wherever it is lower, the vacancy costs less by as much.", "Only the neutral defect was calculated, though in a crystal with a gap a charged one may cost less.", "An element's sites are numbered in the order in which the structure lists them."], "caution": "The crystal's structure or ground state is in some doubt; see the notes after the results.", "values": {"formation_energy_with_its_atom_put_in_its_element_eV": 1.58, "the_same_with_no_atom_moved_eV": 2.75, "element_as": "hcp Sc (space group P6_3/mmc, ferromagnetic in r²SCAN+rVV10, unlike the real metal; the moments lower that metal by about 40 meV per Sc atom)", "change_of_net_moment_muB": 3.0}, "structure": {"cell": {"a": 13.754, "c": 9.57}, "sites": [["Co", "3a", 0, 0, 0], ["Sc", "3b", 0, 0, 0.5], ["Sc", "18f", 0.0444, 0.1609, 0.8593], ["Br", "18f", 0.0198, 0.5874, 0.6587], ["Br", "18f", 0.0501, 0.1761, 0.3383]], "relaxed_in": "r²SCAN+rVV10", "starting_structure": "a calculated one from the Materials Project"}, "ground_state": {"method": "r²SCAN+rVV10", "program": "dft", "energy_above_hull_meV_per_atom": 0, "magnetic_order": "none"}, "notes_on_the_results": {"notes": ["Of the sites that DFT relaxed, the cheapest is Sc1.", "Relaxing moves the nearest atoms: 6 Br by 0.13 Å outwards on average.", "Some of its spins oppose each other, with up to 0.4 μB on one atom. The crystal's gap in r²SCAN+rVV10 is 0.22 eV, and the vacancy leaves 1.0 electrons in it, about 0.1 eV above the valence band.", "A learned potential (PET-OMat) gave DFT its first guesses, and found no other low minimum by pushing the atoms around this vacancy. Three further starting structures for DFT, on one of the sites, had a new bond between two of the vacancy's anions, or one anion moved into the empty site. Those gave no clearly lower form. Also relaxed: Sc2, 1.04 eV higher (its largest move is Sc's 0.19 Å).", "The remaining notes are on the crystal's structure and ground state.", "In r²SCAN+rVV10, a gap as narrow as this crystal's is often half the real one, or less."]}, "run_times": {"this_property": ["The learned potential PET-OMat, relaxations of a supercell with a vacancy (59 atoms, 2 defect positions): 43 s on 16 vCPUs (AMD EPYC).", "r²SCAN+rVV10 relaxation in a fixed cell, 11 runs (8 k-points): from 34 s (60 atoms, 5 steps) to 9.8 min (59 atoms, spin-polarised, 8 steps) on 16 vCPUs, summing to 35 min.", "r²SCAN+rVV10 single point, 14 runs: from 21 s (20 atoms, 108 k-points) to 2.5 min (59 atoms, 8 k-points, spin-polarised) on 16 vCPUs, summing to 24 min.", "r²SCAN+rVV10 single point (20 atoms, 24 k-points): 33 s on 4 vCPUs (AMD EPYC).", "Together these used 16 vCPU-hours.", "Its runs, timed or not, include those on the perfect crystal, but not any shared ones behind its element's energy."]}}